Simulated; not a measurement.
{"formula": "K2PuO4(O2)", "space_group": "C2/m", "property": "effective masses", "method": {"name": "r²SCAN without spin–orbit coupling or phonons, as the bare bands' conductivity masses, averaged over each edge's carriers at 300 K", "program": "The DFT code and BoltzTraP2 26.3.1"}, "notes": ["A carrier's mass is the harmonic mean over directions.", "The distance to the next band is the least at one k-point, among the states within 0.1 eV of the edge.", "A density-of-states mass is that of one band with both spins which would hold as many carriers.", "The moments are held in their order, which a real crystal may have lost at 300 K. Another order, even of nearly the same energy, can halve or double a heavy mass.", "Values are capped at 50 mₑ. A heavier mass is only rough, and the interpolation's noise can make it far too light.", "In reality an actinide's 5f bands are much changed by spin–orbit coupling and by correlation, which are left out, so the figures for any edge that is made of them are only a rough guide.", "Coordinates of k are in the reciprocal axes of the conventional cell.", "The remaining notes are on the crystal's structure and ground state.", "A partly filled 5f shell has several states in r²SCAN, and a calculation can end in one that is up to 0.1 eV per atom above the lowest, with another gap and another ranking of the magnetic orders.", "r²SCAN puts the filled 5f levels of plutonium too high and the empty ones too low, so the real gap may be much wider than r²SCAN's, as it was by 1.5 to 2 eV in our tests of three dioxides.", "With spin–orbit coupling a gap in r²SCAN is usually too narrow, so it needn't be nearer the real one than the gap without.", "r²SCAN can choose the wrong magnetic order, or give one to a crystal that really has none."], "caution": "Some of these results are doubtful; see the notes after them.", "values": {"electron_mass_mₑ": 34, "electron_masses_by_direction_mₑ": {"at 3° from a": 21, "at 3° from the normal to the ab plane": 27, "along b": "over 50"}, "electron_density_of_states_mass_mₑ": 13, "effective_density_of_conduction_states_at_300_K_per_cm3": 1.2e+21, "conduction_bottom_at": "zone-boundary point k = (0.5, 0.5, 0)", "distance_to_the_next_conduction_band_of_its_spin_eV": 1.06, "distance_to_the_conduction_bottom_of_the_other_spin_eV": 1.09, "hole_mass_mₑ": 3.3, "hole_masses_by_direction_mₑ": {"along c": 1.1, "along b": 28, "normal to the bc plane": "over 50"}, "hole_density_of_states_mass_mₑ": 4.6, "effective_density_of_valence_states_at_300_K_per_cm3": 2.5e+20, "valence_top_at": "zone-boundary point k = (0, 0, 0.5)", "distance_to_the_next_valence_band_of_its_spin_eV": 0.5, "distance_to_the_valence_top_of_the_other_spin_eV": 0.2}, "structure": {"cell": {"a": 7.422, "b": 11.124, "c": 5.363, "beta": 130.78}, "sites": [["K", "4g", 0, 0.3341, 0], ["Pu", "2a", 0, 0, 0], ["O", "4i", 0.1026, 0, 0.5317], ["O", "8j", 0.225, 0.1197, 0.1606]], "relaxed_in": "r²SCAN", "starting_structure": "a calculated one from the Alexandria database"}, "ground_state": {"method": "r²SCAN", "program": "dft", "energy_above_hull_meV_per_atom": 57, "magnetic_order": "ferromagnetic", "kind_of_order_is_decided_in_this_method": false}, "notes_on_the_results": {"notes": ["Electrons, whose edge lies at the zone-boundary point k = (0.5, 0.5, 0): 20.9 mₑ at 3° from a, 27.1 at 3° from the normal to the ab plane and 440 along b, with a harmonic mean of 34.4. Their density-of-states mass, that of one band with both spins which would hold as many carriers as all their valleys do, is 12.9 mₑ. At the edge's own wavevector, the next band of its spin lies 1.11 eV higher. Among the states within 0.1 eV of the edge, that vertical distance falls to about 1.06 eV. The other spin's edge lies about 1.09 eV higher.", "Holes, whose edge lies at the zone-boundary point k = (0, 0, 0.5): 1.15 mₑ along c, 28.3 along b and 67 normal to the bc plane, with a harmonic mean of 3.26. Their density-of-states mass, that of one band with both spins which would hold as many carriers as all their valleys do, is 4.64 mₑ. At the edge's own wavevector, the next band of its spin lies 0.65 eV lower. Among the states within 0.1 eV of the edge, that vertical distance falls to about 0.50 eV. The other spin's edge lies about 0.20 eV lower.", "HSE06 puts the conduction bottom at zone-boundary point k = (0, 0, 0.5), so the electrons' masses may differ from these.", "The gap of these bands, 0.88 eV, is well under HSE06's, 2.56, so their edges may be other states than the real ones, or have other shapes.", "The remaining notes are on the crystal's structure and ground state.", "The ground state's moments on plutonium are the spins alone, without the orbital moments that spin–orbit coupling brings. The real moments on plutonium, and their order, may be quite different, or they may vanish.", "The magnetic order is undecided, since the lowest states are too close to rank with confidence."], "on_the_method": {"known_error": "We have no test on magnets or on bands as narrow as its electrons' and holes', whose masses depend strongly on the functional, and whose real carriers often hop as small polarons."}}, "run_times": {"this_property": ["r²SCAN single point with band energies, 6 runs (9 atoms, 384 k-points, spin-polarised): from 22 s (bands at 259 k-points) to 62 s (bands at 320 k-points) on 16 vCPUs, summing to 4.3 min.", "BoltzTraP2, band interpolation and Boltzmann transport (9 atoms, 4 bands, 599 irreducible k-points): 7 s on 4 vCPUs (AMD EPYC).", "Together these used 70 vCPU-minutes."]}}